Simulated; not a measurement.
{"material": "amorphous SiO₂/largely crystalline HfO₂ with an oxide layer of 50% Li and 50% U", "family": "dipole layers between amorphous silica and largely crystalline hafnia", "design": {"dopant": "Li", "codopant": "U", "share": 50}, "added_cations_1e14_per_cm2": {"Li": 3.63, "U": 3.63}, "method": "Learned potentials made this structure. NEP89 quenched the two films, and PET-MAD relaxed them, and then, with every mass set to 25 u, melted the middle of the stack at 5000 K, held it at 3200 K for 4.5 ps, cooled it to 1400 K in 9 ps and then to 100 K, and relaxed it. r²SCAN at 500 eV (PAW, Γ point, dipole correction) then relaxed it for up to 12 steps, towards 0.12 eV/Å. Atoms tagged 0 stayed where the potentials put them, and those tagged 2 moved as one body. The undoped stacks' and crystalline oxides' values were calculated beforehand in the DFT code, with the same PAW files. A threshold shift is the vacuum step of a blank, which is the same stack with a layer of HfO₂, less this stack's.", "check_against_measurements": "This method missed its check: for six elements, differences between mean shifts were 0.32 V off, where 0.25 was allowed and predicting no change gives 0.44. That supports a large change's direction, and not its size. The other quantities are unchecked. No measured shift was compared for Li. No measured shift was compared for U.", "limits": "There is no silicon channel, gate metal or fixed charge, and the layer was put at the interface by hand. The potentials have no explicit long-range electrostatics. PET-MAD's energies favour large dipoles more than r²SCAN's do, so it probably exaggerates differences between layers. The slab's free faces can set its gap. The melt's height is fixed by an assumed volume for each oxide, which the added thickness mostly repeats.", "note": "This is one small glass. Its step scatters from glass to glass by 0.6 to 1.2 V, depending on the layer, so only the mean of many is a prediction. A state's shares are as the DFT code divides it among the atoms, and another division would give other shares.", "zero_of_the_shifts": "The blank only adds HfO₂ to HfO₂, which should shift nothing, yet its vacuum step lies 0.26 ± 0.05 V from that of the stack with no layer, for an unknown cause. So the zero of these shifts is unsure by about that much, and those from the blank were mostly more negative than the measured ones.", "threshold_shift_of_all_cells_V": {"mean": -0.603, "standard_error": 0.077, "cells": 122, "mean_from_the_stack_with_no_layer": -0.338}, "r2SCAN": {"vacuum_step_hafnia_less_silica_eV": -1.185, "slab_gap_eV": 0.825, "highest_filled_state_shares": {"O": 0.96, "Si": 0.0, "Hf": 0.04, "U": 0.0, "Li": 0.0}, "lowest_empty_state_shares": {"O": 0.13, "Si": 0.01, "Hf": 0.0, "U": 0.86, "Li": 0.0}, "threshold_shift_V": -0.441, "largest_force_left_eV_per_angstrom": 0.278, "dopants": {"Li": {"effective_coordination_number": 3.03, "oxygen_bond_angstrom": 1.967, "share_of_its_oxygens_on_Si": 0.62, "share_of_its_oxygens_on_Hf": 0.31}, "U": {"effective_coordination_number": 5.49, "oxygen_bond_angstrom": 2.087, "share_of_its_oxygens_on_Si": 0.43, "share_of_its_oxygens_on_Hf": 0.7}}, "Si_O_Si_bridges": 37, "oxygens_on_one_Si": 22, "O_O_bonds": 0}, "structure_from_the_learned_potentials": {"cell_angstrom": [10.5, 10.5, 29.0], "elements": "O Si O O O O O O O O O O O Si Si Si O O Si Si O O O O Si Si O Si Si O Si O Si O O O O Si O Si Si O O O Si O O O O O Si O O O O O O O Si O Si O Si O O Si Si Si Si O O O O Hf O O O Hf O O O Hf O O Hf O O Hf Hf O O Hf O O O O Hf O O O O Hf Hf O Hf O Hf Hf O Hf O O O Hf O O Hf O O Hf O O O Hf Hf O Hf O O O O Hf Hf O O Hf O O O O O Hf O O U U O O O O Li U O U O O O O O Li O O Li O Li O", "tags": "1001100011101111001100100000111001101100011111010110100111100001110011001211212221112211222111111221212222212112122211212211211122122112211122211111111111111111111111", "positions_angstrom": [[6.766, 5.8, 17.782], [8.002, 7.991, 6.12], [7.133, 3.147, 7.491], [7.947, 6.51, 9.502], [1.717, 5.816, 10.736], [8.863, 3.274, 5.583], [6.727, 7.056, 5.733], [1.797, 2.548, 8.57], [9.85, 5.185, 18.887], [0.744, 4.486, 15.174], [3.71, 7.654, 10.269], [3.029, 1.208, 6.656], [9.013, 9.384, 12.785], [5.274, 10.18, 12.34], [0.267, 2.665, 12.254], [3.761, 5.622, 13.986], [7.755, 9.486, 5.458], [6.931, 1.698, 5.234], [5.149, 4.496, 11.389], [1.647, 9.725, 10.073], [6.109, 5.636, 7.866], [7.339, 0.576, 7.594], [0.22, 2.346, 10.658], [2.779, 5.827, 8.472], [5.842, 5.8, 6.279], [6.678, 1.872, 8.361], [9.803, 2.257, 8.039], [6.895, 0.259, 6.036], [4.551, 8.946, 9.673], [5.766, 8.186, 18.264], [5.141, 9.627, 18.103], [10.271, 7.116, 8.251], [10.006, 3.238, 6.72], [0.786, 9.653, 11.475], [6.51, 3.615, 11.902], [5.298, 10.439, 6.038], [5.727, 5.668, 10.467], [6.589, 2.066, 11.445], [10.113, 4.796, 7.166], [2.876, 5.554, 6.872], [8.895, 7.682, 8.909], [6.967, 2.035, 9.892], [7.831, 1.249, 12.042], [5.553, 9.511, 10.903], [1.105, 8.65, 15.89], [10.165, 1.47, 13.203], [8.03, 8.326, 7.705], [4.12, 3.53, 10.684], [1.516, 6.285, 6.287], [3.144, 10.243, 10.35], [9.962, 8.746, 11.616], [4.183, 9.732, 8.204], [8.541, 0.813, 16.021], [0.881, 2.665, 6.071], [4.234, 6.1, 6.148], [9.231, 8.644, 10.176], [1.768, 2.824, 12.86], [1.554, 8.266, 9.378], [2.369, 6.877, 9.772], [3.01, 3.944, 6.678], [10.464, 6.344, 6.827], [6.355, 4.455, 5.464], [4.367, 0.51, 7.241], [5.235, 1.291, 11.94], [0.743, 0.244, 9.13], [6.331, 6.49, 9.229], [2.219, 2.569, 6.99], [7.271, 3.165, 5.878], [0.436, 1.815, 9.14], [5.748, 7.962, 9.002], [9.401, 7.14, 5.821], [5.075, 1.674, 8.144], [5.995, 0.271, 18.883], [9.134, 10.174, 23.338], [6.333, 2.732, 17.393], [3.531, 9.689, 18.47], [5.634, 8.71, 21.945], [9.234, 3.47, 19.561], [2.134, 0.933, 21.758], [2.134, 3.458, 21.946], [7.384, 0.967, 23.714], [9.15, 7.883, 19.127], [8.827, 6.01, 14.156], [7.848, 2.477, 14.325], [7.383, 7.592, 22.234], [3.882, 6.218, 23.706], [4.978, 10.059, 16.505], [2.198, 8.151, 19.145], [2.134, 10.175, 23.339], [3.885, 9.026, 23.766], [9.132, 0.927, 21.755], [10.21, 0.337, 17.209], [3.585, 1.606, 15.174], [1.781, 6.659, 18.038], [4.215, 6.004, 17.418], [10.37, 9.627, 15.46], [5.557, 2.171, 19.323], [3.884, 0.968, 23.709], [2.134, 8.708, 21.947], [2.263, 5.872, 13.382], [5.634, 6.184, 21.753], [2.941, 0.538, 16.716], [3.884, 2.343, 22.239], [9.134, 3.453, 21.95], [5.634, 4.927, 23.335], [7.381, 3.777, 23.764], [3.882, 7.594, 22.236], [0.504, 5.44, 17.189], [7.383, 9.026, 23.761], [7.995, 2.819, 16.293], [3.858, 2.177, 17.779], [0.385, 3.774, 23.764], [6.44, 4.594, 15.554], [5.635, 10.176, 23.338], [9.135, 8.705, 21.946], [0.381, 6.216, 23.714], [2.146, 2.566, 19.097], [3.875, 7.396, 20.045], [9.137, 6.177, 21.754], [4.778, 8.844, 14.846], [2.128, 6.182, 21.756], [3.884, 3.777, 23.764], [4.284, 6.953, 14.69], [2.117, 2.837, 14.81], [0.383, 7.588, 22.24], [4.711, 5.173, 12.796], [5.631, 6.547, 19.438], [6.689, 7.817, 15.435], [0.384, 9.024, 23.766], [7.383, 6.218, 23.706], [3.575, 4.393, 15.084], [2.133, 4.926, 23.338], [7.383, 2.34, 22.24], [0.405, 7.93, 20.065], [7.441, 2.509, 20.063], [0.384, 2.34, 22.238], [5.634, 3.46, 21.944], [10.352, 7.298, 12.264], [5.2, 4.367, 19.131], [8.939, 4.62, 16.443], [5.636, 0.934, 21.757], [9.134, 4.925, 23.338], [0.382, 0.965, 23.71], [0.388, 2.654, 20.134], [0.281, 5.828, 13.594], [7.726, 6.283, 16.027], [9.276, 2.31, 17.908], [3.803, 2.302, 20.208], [6.372, 10.017, 13.616], [2.64, 9.201, 15.544], [7.993, 0.368, 19.782], [4.903, 4.346, 17.048], [4.038, 9.55, 13.156], [8.453, 0.523, 13.839], [1.051, 9.088, 17.502], [0.814, 7.094, 15.494], [1.156, 1.46, 15.938], [1.461, 0.936, 18.306], [9.244, 7.174, 17.269], [8.042, 4.046, 13.069], [1.732, 3.957, 17.753], [7.437, 7.365, 20.069], [3.733, 1.67, 10.656], [9.952, 4.045, 12.55], [2.548, 4.291, 9.942], [9.088, 9.798, 18.631]]}, "structure_after_r2SCAN": {"cell_angstrom": [10.5, 10.5, 29.0], "elements": "O Si O O O O O O O O O O O Si Si Si O O Si Si O O O O Si Si O Si Si O Si O Si O O O O Si O Si Si O O O Si O O O O O Si O O O O O O O Si O Si O Si O O Si Si Si Si O O O O Hf O O O Hf O O O Hf O O Hf O O Hf Hf O O Hf O O O O Hf O O O O Hf Hf O Hf O Hf Hf O Hf O O O Hf O O Hf O O Hf O O O Hf Hf O Hf O O O O Hf Hf O O Hf O O O O O Hf O O U U O O O O Li U O U O O O O O Li O O Li O Li O", "tags": "1001100011101111001100100000111001101100011111010110100111100001110011001211212221112211222111111221212222212112122211212211211122122112211122211111111111111111111111", "positions_angstrom": [[6.532, 6.018, 17.517], [8.002, 7.991, 6.12], [7.133, 3.147, 7.491], [7.953, 6.525, 9.532], [1.671, 5.853, 10.739], [8.863, 3.274, 5.583], [6.727, 7.056, 5.733], [1.797, 2.548, 8.57], [9.56, 5.563, 18.82], [0.615, 4.661, 14.972], [3.71, 7.662, 10.269], [3.029, 1.208, 6.656], [8.95, 9.448, 12.684], [5.251, 10.21, 12.242], [0.19, 2.733, 12.168], [3.706, 5.741, 13.946], [7.755, 9.486, 5.458], [6.931, 1.698, 5.234], [5.104, 4.536, 11.381], [1.658, 9.744, 10.056], [6.109, 5.636, 7.866], [7.339, 0.576, 7.594], [0.191, 2.356, 10.603], [2.779, 5.827, 8.472], [5.842, 5.8, 6.279], [6.678, 1.872, 8.361], [9.803, 2.257, 8.039], [6.895, 0.259, 6.036], [4.576, 8.925, 9.632], [5.488, 8.319, 18.023], [4.915, 9.787, 17.924], [10.271, 7.116, 8.251], [10.006, 3.238, 6.72], [0.782, 9.656, 11.456], [6.444, 3.642, 11.913], [5.298, 10.439, 6.038], [5.726, 5.69, 10.472], [6.546, 2.106, 11.425], [10.113, 4.796, 7.166], [2.876, 5.554, 6.872], [8.895, 7.682, 8.909], [6.975, 2.081, 9.888], [7.772, 1.291, 12.066], [5.578, 9.536, 10.824], [0.905, 8.824, 15.591], [10.174, 1.501, 13.105], [8.03, 8.326, 7.705], [4.066, 3.58, 10.677], [1.516, 6.285, 6.287], [3.131, 10.291, 10.344], [9.913, 8.83, 11.531], [4.183, 9.732, 8.204], [8.243, 0.833, 15.963], [0.881, 2.665, 6.071], [4.234, 6.1, 6.148], [9.198, 8.739, 10.099], [1.661, 3.075, 12.778], [1.569, 8.283, 9.358], [2.368, 6.894, 9.756], [3.01, 3.944, 6.678], [10.464, 6.344, 6.827], [6.355, 4.455, 5.464], [4.367, 0.51, 7.241], [5.187, 1.316, 11.855], [0.74, 0.236, 9.108], [6.342, 6.483, 9.221], [2.219, 2.569, 6.99], [7.271, 3.165, 5.878], [0.435, 1.804, 9.108], [5.747, 7.94, 8.966], [9.401, 7.14, 5.821], [5.075, 1.674, 8.144], [5.697, 0.43, 18.744], [8.944, 10.57, 23.139], [6.126, 2.806, 17.33], [3.298, 9.871, 18.258], [5.444, 9.107, 21.745], [9.054, 3.714, 19.312], [1.944, 1.33, 21.559], [1.945, 3.855, 21.747], [7.195, 1.364, 23.514], [8.988, 7.696, 18.999], [8.742, 5.999, 14.043], [7.971, 2.561, 14.244], [7.193, 7.988, 22.035], [3.693, 6.614, 23.506], [4.78, 10.202, 16.324], [1.978, 8.338, 18.942], [1.945, 10.572, 23.14], [3.695, 9.422, 23.566], [8.942, 1.324, 21.556], [9.963, 0.4, 17.16], [3.408, 1.616, 14.955], [1.516, 6.856, 17.845], [3.953, 6.033, 17.355], [10.133, 9.819, 15.229], [5.456, 2.288, 19.319], [3.695, 1.364, 23.51], [1.945, 9.105, 21.748], [2.245, 6.146, 13.356], [5.445, 6.581, 21.554], [2.67, 0.569, 16.501], [3.694, 2.739, 22.039], [8.944, 3.85, 21.75], [5.444, 5.323, 23.135], [7.191, 4.174, 23.565], [3.693, 7.99, 22.037], [0.262, 5.651, 16.946], [7.193, 9.422, 23.562], [7.794, 2.889, 16.201], [3.505, 2.57, 17.456], [0.196, 4.171, 23.565], [6.377, 4.531, 15.441], [5.445, 10.573, 23.139], [8.946, 9.101, 21.747], [0.192, 6.612, 23.515], [1.914, 2.718, 18.909], [3.667, 7.653, 19.852], [8.948, 6.574, 21.554], [4.791, 8.93, 14.73], [1.939, 6.578, 21.556], [3.695, 4.173, 23.565], [4.329, 6.997, 14.71], [2.023, 2.916, 14.721], [0.194, 7.985, 22.04], [4.649, 5.236, 12.774], [5.39, 6.749, 19.276], [6.69, 7.994, 15.241], [0.195, 9.421, 23.566], [7.194, 6.615, 23.506], [3.444, 4.505, 15.029], [1.944, 5.322, 23.138], [7.193, 2.737, 22.04], [0.213, 8.17, 19.893], [7.282, 2.908, 19.914], [0.195, 2.736, 22.039], [5.444, 3.856, 21.744], [10.214, 7.334, 12.129], [5.118, 4.562, 19.015], [8.794, 4.672, 16.418], [5.447, 1.33, 21.558], [8.944, 5.322, 23.139], [0.192, 1.362, 23.51], [0.174, 2.925, 19.959], [0.256, 5.865, 13.347], [7.556, 6.332, 15.787], [9.077, 2.384, 17.775], [3.623, 2.58, 19.984], [6.328, 10.082, 13.537], [2.43, 9.347, 15.247], [8.649, 0.106, 20.141], [4.741, 4.418, 16.965], [4.026, 9.528, 13.028], [8.471, 0.55, 13.836], [0.935, 9.297, 17.196], [0.585, 7.27, 15.226], [0.979, 1.598, 15.802], [1.226, 1.051, 18.204], [9.053, 7.251, 17.004], [7.98, 4.148, 13.028], [1.231, 4.106, 17.656], [7.198, 7.592, 19.868], [3.729, 1.7, 10.511], [9.82, 4.096, 12.393], [2.499, 4.309, 9.936], [9.012, 9.76, 18.48]]}, "run_times": ["melt and quench of 2 cells with the learned potential PET-MAD, 64 runs (166 atoms): 2,204 to 5,526 s each on 4 vCPUs (AMD EPYC, Intel Xeon).", "r²SCAN relaxation, 127 runs (166 atoms): 460 to 5,782 s each on 16 vCPUs (AMD EPYC, Intel Xeon).", "HSE06 single point, 4 runs (166 atoms): 668 to 1,312 s each on 16 vCPUs (AMD EPYC, Intel Xeon)."]}